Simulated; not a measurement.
{"formula": "CsNaBr2", "space_group": "P4/nmm", "property": "spin–orbit splittings at the band edges", "method": {"name": "r²SCAN with spin–orbit coupling", "program": "dft", "known_error": "In our tests on 11 semiconductors with no atom heavier than tellurium, r²SCAN's split-off energies were typically 5% under the measured ones (in Carrier and Wei, arXiv:cond-mat/0403409), while its gaps are usually too narrow, and its spin splittings have had only one test against measurement (Sakano et al., arXiv:1205.3005)."}, "notes": ["The bands, and so the gap, were made self-consistent with spin–orbit coupling, with no atom moved.", "The crystal has an inversion, which with time reversal keeps every level twofold, so no band's spins are split.", "The remaining notes are on the crystal's structure and ground state.", "The gap of a halide in r²SCAN+rVV10 is typically 25 to 35% too narrow, by our tests."], "structure": {"origin_choice": 2, "cell": {"a": 5.36, "c": 10.301}, "sites": [["Cs", "2c", 0.25, 0.25, 0.3033], ["Na", "2c", 0.25, 0.25, 0.9112], ["Br", "2a", 0.75, 0.25, 0], ["Br", "2c", 0.25, 0.25, 0.6454]], "relaxed_in": "r²SCAN+rVV10", "starting_structure": "a calculated one from the Alexandria database"}, "values": {"r²SCAN_gap_without_the_coupling_eV": 4.87, "r²SCAN_gap_with_the_coupling_eV": 4.78, "valence_top_at": "Γ", "conduction_bottom_at": "Γ", "valence_spin_splitting_meV": 0, "valence_spin_splitting_coefficient_α_eV_Å": 0, "conduction_spin_splitting_meV": 0, "conduction_spin_splitting_coefficient_α_eV_Å": 0}, "ground_state": {"method": "r²SCAN+rVV10", "program": "dft", "energy_above_hull_meV_per_atom": 55, "magnetic_order": "none"}, "notes_on_the_results": {"notes": ["Without the coupling, neither edge is a threefold level that lies clear of the other bands, so no split-off energy is given."]}, "run_times": {"this_property": ["r²SCAN single point, 2 runs (8 atoms): 7 s (36 k-points) and 9 s (128 k-points) on 4 vCPUs (Intel Xeon).", "r²SCAN single point with band energies, 3 runs (8 atoms, 36 k-points): from 7 s (bands at 5 k-points) to 13 s (bands at 43 k-points) on 4 vCPUs (Intel Xeon), summing to 29 s.", "r²SCAN+SOC single point with band energies (8 atoms, 36 k-points, with a search for the band edges over many further k-points): 5 s on 16 vCPUs (Intel Xeon).", "Together these used 4.3 vCPU-minutes."]}}